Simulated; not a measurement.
{"formula": "Hf2TiRu3", "space_group": "P4/mmm", "property": "Bader charges", "method": {"name": "r²SCAN, with Bader's analysis of the density", "program": "our DFT code", "known_error": "In our tests on over 100 crystals, our DFT code's and VASP's mean charges of an element differed by 0.01 e in the median, and by about 0.3 e at most, in perchlorates, where our DFT code's match a calculation with all the electrons."}, "notes": ["Sites are numbered by element in the order of the structure's list, and are given only where an element's atoms differ by 0.05 e or more.", "A Bader charge is not an oxidation state: in a salt it's usually smaller, and in an alloy it also counts how the atoms share the space.", "Our own script averages the atoms' charges, and gives any maximum of the density on a bond between two like atoms of a non-metal or metalloid to those atoms.", "Electrons between the atoms, as in an electride, count as an atom's unless the density has a maximum there.", "The values leave out spin–orbit coupling."], "structure": {"cell": {"a": 3.179, "c": 9.536}, "sites": [["Hf", "2g", 0, 0, 0.329], ["Ti", "1a", 0, 0, 0], ["Ru", "1d", 0.5, 0.5, 0.5], ["Ru", "2h", 0.5, 0.5, 0.1575]], "relaxed_in": "r²SCAN", "starting_structure": "a calculated one from the Alexandria database"}, "values": {"mean_charges_e": {"Hf": 1.56, "Ti": 1.46, "Ru": -1.53}, "charges_of_unlike_sites_e": {"Ru1": -1.57, "Ru2": -1.51}, "mean_basin_volumes_Å3": {"Hf": 12.6, "Ti": 9.5, "Ru": 20.5}}, "ground_state": {"method": "r²SCAN", "program": "our DFT code", "energy_above_hull_meV_per_atom": 26, "magnetic_order": "none"}, "run_times": {"this_property": ["Our DFT code, r²SCAN single point with Bader charges (6 atoms, 968 k-points): 19 s on 4 vCPUs (AMD EPYC)."]}}